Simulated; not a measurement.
{"material": "amorphous Hf₃₇La₃₁Al₂₅Zr₇ oxide", "nominal_atomic_percent": {"Al": 9.19, "Hf": 13.6, "La": 11.4, "O": 63.24, "Zr": 2.57}, "how_its_cells_were_made": "The learned potential PET-MAD-S 1.6 cooled 6 melts of about 99 atoms (starting temperature 4400 to 4500 K) at 96 to 99 K/ps, with its pressure corrected to DFT's, to 45% of their starting temperature, and then to 300 K in a few ps. VASP, in r²SCAN+rVV10 without spin, then relaxed each glass's atoms and volume at 0 K. Springs kept the hot anions from pairing. So fast a quench leaves more disorder than a real glass has, and the composition may really crystallise or unmix.", "cell": "Number 5 of 6. One cell's values scatter about the glass's.", "atoms_in_the_cell": {"Al": 9, "Hf": 13, "La": 11, "O": 62, "Zr": 3}, "structure": {"method": "A learned potential's quench, last relaxed in r²SCAN+rVV10 by our DFT code.", "cubic_cell_side_angstrom": 10.952, "positions_angstrom": {"Al": [[10.41, 9.91, 8.02], [7.91, 9.01, 9.03], [8.9, 2.87, 4.63], [8.58, 0.09, 3.62], [8.29, 8.38, 1.93], [0.33, 0.65, 5.08], [10.8, 8.71, 0.2], [3.61, 0.02, 4.24], [10.83, 7.24, 8.62]], "Hf": [[0.42, 0.67, 10.9], [4.15, 4.71, 4.05], [1.56, 6.26, 6.27], [4.15, 4.47, 9.5], [8.12, 0.29, 0.56], [2.55, 7.88, 9.5], [0.68, 4.04, 4.22], [2.34, 10.01, 6.96], [6.5, 10.23, 6.34], [6.78, 3.15, 10.66], [2.63, 9.8, 1.31], [9.15, 4.87, 7.63], [6.45, 3.35, 6.53]], "La": [[0.77, 4.28, 9.75], [3.05, 2.39, 1.41], [5.84, 6.92, 7.78], [4.28, 7.92, 4.6], [1.34, 6.16, 1.57], [2.94, 2.68, 6.6], [0.2, 8.53, 4.07], [4.92, 0.25, 9.34], [7.82, 6.13, 4.32], [8.87, 1.62, 8.19], [4.96, 6.37, 1.16]], "O": [[3.53, 5.89, 5.72], [7.85, 10.09, 2.31], [1.37, 9.75, 10.58], [1.59, 6.37, 8.28], [10.38, 6.54, 6.87], [0.7, 3.66, 2.17], [5.04, 3.75, 2.42], [0.97, 8.81, 8.07], [6.27, 9.41, 8.2], [10.63, 0.39, 9.04], [0.27, 10.62, 6.54], [3.29, 6.18, 2.87], [4.89, 3.19, 5.26], [4.09, 6.54, 9.3], [1.54, 0.52, 1.73], [2.09, 8.27, 5.66], [3.3, 9.56, 3.23], [7.28, 1.3, 9.87], [10.44, 3.45, 8.11], [8.65, 1.83, 3.14], [9.95, 10.28, 0.67], [9.64, 1.91, 0.36], [9.77, 8.65, 9.2], [9.55, 4.3, 3.73], [8.59, 10.1, 7.54], [0.76, 6.1, 4.21], [7.35, 0.29, 4.82], [8.58, 3.09, 6.37], [7.87, 4.26, 1.07], [5.66, 6.12, 3.81], [0.73, 7.27, 10.37], [2.95, 4.82, 0.24], [6.02, 5.09, 10.49], [4.44, 10.26, 5.68], [7.43, 9.72, 10.57], [10.22, 10.67, 4.04], [3.93, 0.04, 0.42], [2.11, 0.5, 5.05], [3.02, 0.72, 7.82], [7.16, 7.08, 1.54], [6.31, 1.4, 7.17], [0.84, 8.49, 1.88], [9.4, 7.7, 0.73], [5.19, 4.32, 7.74], [3.28, 7.98, 0.48], [4.5, 1.15, 3.31], [1.51, 2.28, 10.63], [9.0, 7.94, 3.51], [2.58, 3.45, 3.94], [10.16, 5.11, 0.68], [1.23, 4.31, 6.13], [7.49, 7.24, 9.3], [2.64, 3.73, 8.52], [6.75, 1.73, 1.33], [4.83, 2.68, 10.29], [3.57, 9.09, 8.28], [7.87, 3.83, 8.97], [6.4, 8.29, 5.7], [7.42, 5.41, 6.58], [7.18, 3.51, 4.45], [9.75, 5.89, 9.26], [10.68, 2.28, 4.93]], "Zr": [[8.36, 6.09, 10.9], [9.66, 3.45, 1.72], [6.16, 2.25, 3.18]]}}, "density": {"method": "The volume that VASP's r²SCAN+rVV10 gave after the learned potential's quench.", "known_error": "It was 4% from the measured density (root mean square) in 45 oxide glasses and dense films.", "g_per_cm3": 6.77}, "thermal_conductivity": {"method": "Calculated by the harmonic theory of Allen and Feldman, in r²SCAN+rVV10 without spin, by our plane-wave PAW DFT code. That relaxed the cell's atoms again at its volume, to 0.003 eV/Å, and found its force constants by perturbation theory, at 500 eV and Γ. They were interpolated to 4×4×4 wavevectors, with the long-ranged forces of the Born charges. A mode's diffusivity sums its couplings to the others by the heat flux, and we gave that sum's delta function a Gaussian's standard deviation of 1.1 meV, which is four spacings of the lower half of the modes. The modes have Bose–Einstein statistics, and the structure is frozen at every temperature. Anharmonicity, the long free paths of sound waves, any electrons' heat and a film's interfaces are left out.", "known_error": "It usually reads low, and it failed its check on films. For about 55 bulk oxide glasses at room temperature, it gave a median 0.8 of the measured value, and 0.65 to 1.1 for eight in ten. About a quarter of those were measured as diffusivities, which we multiplied by our own heat capacities. For 19 oxide and nitride films the median was 0.8 too, but that range was 0.5 to 1.6, and it predicted the changes between one laboratory's films no better than assuming none. In–Zn and In–Ga–Zn oxides read 0.45 to 0.75, and no oxide of Hf or Zr could be checked. Other temperatures are nearly unchecked, and the cold values can be much lower still, as Si₃N₄'s was at 100 K.", "at_300_k_w_per_m_k": 0.798, "along_x_y_and_z_at_300_k_w_per_m_k": [0.807, 0.831, 0.757], "by_temperature_w_per_m_k": {"100 K": 0.387, "150 K": 0.539, "200 K": 0.655, "250 K": 0.739, "300 K": 0.798, "400 K": 0.872, "500 K": 0.913, "600 K": 0.937}}, "dielectric_response": {"method": "Perturbation theory in r²SCAN+rVV10 by our DFT code, on a shifted 2×2×2 mesh, with the ions' part from the harmonic modes at Γ. One soft mode can dominate that part in a cell.", "known_error": "These weren't themselves checked against measurements. In 356 oxide cells both constants were a median 2% above those of a method in VASP, whose static constant erred by about 25% against measured oxides. That one was 1.6 to 1.8 times too high for five of nine films with much La or Zr, and only 0.4 to 0.6 of the four highest measured constants, those of Nb₂O₅, SrTa₂O₆, LaLuO₃ and a bismuth borate.", "electronic_dielectric_constant": 3.98, "static_dielectric_constant": 24.0, "mean_born_charges_e": {"Al": 2.95, "Hf": 4.79, "La": 4.15, "O": -2.4, "Zr": 4.86}}, "run_times": ["r²SCAN+rVV10 relaxation, perturbation theory with a field and Allen–Feldman sums in our DFT code (98 atoms): 631 s on 16 vCPUs (AMD EPYC)."]}